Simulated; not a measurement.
{"formula": "C18H16Ge", "space_group": "C2/c", "property": "relaxed structure and formation energy", "method": {"name": "r²SCAN+rVV10", "program": "dft", "known_error": "On molecular and organic crystals with hydrogen in our tests, none with a Hubbard U, it put 14 formation energies 0.1 eV per atom below their measured enthalpies, and made volumes 5% too small, on average. Its competing phases and elements may have used any of our builds. Put on one zero, their energies agreed within 0.13 meV per atom in nine of ten, but about one magnetic run in fifty ended in another state."}, "notes": ["The hull is built from a list of measured and predicted phases of these elements, in the same method. Most of those were relaxed by a learned potential and then loosely by DFT, which in a few left the potential's cell as it was.", "The formation energy leaves out zero-point energy, which matters with so much hydrogen.", "The cohesive energy is relative to free atoms, and not to free molecules.", "An organic compound can lie far above the hull and still keep, since its bonds change only over high barriers.", "The groups are judged by their atoms' distances, and leave out bonds to metals.", "A label such as C1 counts that element's sites, in the structure's order.", "The formation energy is relative to diamond Ge, graphite and H₂ molecules.", "Our list of phases has no other structure of this formula, so none was compared.", "In a crystal of molecules, the gap in r²SCAN+rVV10 was typically 35 to 45% narrower than by G₀W₀ in our tests."], "values": {"formation_energy_eV_per_atom": 0.103, "energy_above_hull_meV_per_atom": 250, "cohesive_energy_eV_per_atom": 5.05, "band_gap_eV": 3.71, "gap_is_direct": false, "least_direct_gap_eV": 3.73, "density_g_per_cm3": 1.41, "volume_Å3_per_atom": 10.27, "magnetic_order": "none", "covalent_groups_of_non_metals_per_formula_unit": {"CH3": 2, "C8H5": 2}, "dimensions_of_bonding": 0, "is_polar": false, "nearest_neighbours_Å": {"C–H": 1.08, "C–C": 1.22, "Ge–C": 1.9}, "neighbours": {"Ge": "4 C (2 at 1.90 and 2 at 1.93 Å) [GeC₄ tetrahedron, angles 107 to 115°]", "C1": "3 H at 1.09 Å and 1 Ge at 1.93 Å", "C2": "1 C at 1.22 Å and 1 Ge at 1.90 Å (C–C–Ge 177°)", "C3, C4, C6, C7 and C8": "1 H at 1.08 Å and 2 C at 1.39 to 1.40 Å (C–C–C 120 to 121°)", "C5": "2 C at 1.22 and 1.42 Å (178° apart)", "C9": "3 C (2 at 1.40 and 1 at 1.42 Å)", "H1, H2, H3, H4, H5, H6, H7 and H8": "1 C at 1.08 to 1.09 Å"}, "lowest_mixture_of_other_formulas": [{"formula": "CH4", "space_group": "I-43m", "share_of_atoms": 0.571, "formation_energy_eV_per_atom": -0.258, "structure_is_from": "the Materials Project"}, {"formula": "C", "share_of_atoms": 0.4}, {"formula": "Ge", "share_of_atoms": 0.029}], "energy_above_that_mixture_meV_per_atom": 250}, "structure": {"cell": {"a": 16.005, "b": 9.362, "c": 10.882, "beta": 118.17}, "sites": [["Ge", "4e", 0, 0.2413, 0.25], ["C", "8f", 0.0442, 0.3525, 0.1423], ["C", "8f", 0.0981, 0.1199, 0.3771], ["C", "8f", 0.1254, 0.317, 0.8549], ["C", "8f", 0.1349, 0.2713, 0.7404], ["C", "8f", 0.1609, 0.0463, 0.4638], ["C", "8f", 0.1911, 0.4095, 0.9519], ["C", "8f", 0.2104, 0.32, 0.722], ["C", "8f", 0.2236, 0.0869, 0.182], ["C", "8f", 0.2319, 0.0423, 0.0651], ["H", "8f", 0.0133, 0.4212, 0.4291], ["H", "8f", 0.065, 0.2806, 0.0826], ["H", "8f", 0.0669, 0.2788, 0.8697], ["H", "8f", 0.0843, 0.197, 0.666], ["H", "8f", 0.1048, 0.4179, 0.2107], ["H", "8f", 0.1649, 0.0488, 0.1965], ["H", "8f", 0.185, 0.4423, 0.0428], ["H", "8f", 0.2182, 0.2851, 0.6329]], "relaxed_in": "r²SCAN+rVV10", "before_relaxation": {"source": "a measured one from the Crystallography Open Database", "space_group": "C2/c", "cell": {"a": 16.257, "b": 9.597, "c": 11.028, "beta": 118.96}, "sites": [["Ge", "4e", 0, 0.2413, 0.25], ["C", "8f", 0.0433, 0.3503, 0.1447], ["C", "8f", 0.0983, 0.1219, 0.3773], ["C", "8f", 0.1291, 0.3223, 0.86], ["C", "8f", 0.1369, 0.2761, 0.7465], ["C", "8f", 0.1593, 0.05, 0.4618], ["C", "8f", 0.1942, 0.4132, 0.9546], ["C", "8f", 0.2105, 0.3234, 0.7279], ["C", "8f", 0.224, 0.0842, 0.1781], ["C", "8f", 0.2306, 0.0399, 0.0628], ["H", "8f", 0.0072, 0.4076, 0.4205], ["H", "8f", 0.0638, 0.2892, 0.0959], ["H", "8f", 0.0778, 0.2905, 0.8726], ["H", "8f", 0.0916, 0.212, 0.6816], ["H", "8f", 0.0946, 0.4084, 0.2065], ["H", "8f", 0.1738, 0.0507, 0.1926], ["H", "8f", 0.188, 0.4444, 0.0325], ["H", "8f", 0.2162, 0.2922, 0.6496]]}}, "measured": ["Measured at 153 K: a = 16.257 Å, b = 9.597 Å, c = 11.028 Å and β = 118.96° (Uhl et al., New Journal of Chemistry, 2010; COD 7053459). The relaxed volume is 4.5% smaller. In the measured cell, the relaxed fractional coordinates put every atom but H within 0.08 Å of its measured place, and every H within 0.22 Å. A measured place of H is often rough, above all where it was found with X-rays, which hardly see H and put it too near the atom that it is bonded to."], "notes_on_the_results": {"notes": ["DFT reaches this structure both by itself and after a learned potential has taken the relaxation's first steps. No distortion of lower symmetry was looked for, except any that an order of spins or orbitals brings, so the crystal may be unstable against one.", "The strongest bonds, judged by their lengths, form separate GeC₁₈H₁₆ groups, and the shortest contact between those is H–H at 2.32 Å. Between atoms other than H it is C–C at 3.33 Å.", "No moments survive from a start with parallel spins.", "The band gap is indirect, from Γ to a point near k = (0.59, 0.27, −0.15). At their nearest, the two edges' k-points lie 0.30 Å⁻¹ apart. The least direct gap lies at Γ. Here k is in the reciprocal axes of the conventional cell."]}, "run_times": {"relaxation_and_ground_state": ["The learned potential PET-MAD, first guess at the structure, which DFT may not use (70 atoms): 31 s on 4 vCPUs (AMD EPYC).", "r²SCAN+rVV10 single point, 2 runs (70 atoms, 16 k-points, spin-polarised): 19 to 31 s each on 16 vCPUs (Intel Xeon).", "r²SCAN+rVV10 relaxation, 4 runs (70 atoms): from 12 s (12 k-points, 8 steps) to 45 s (60 k-points, 2 steps) on 16 vCPUs, summing to 1.8 min.", "r²SCAN+rVV10 single point with band energies, 2 runs (70 atoms, 16 k-points): 22 s (bands at 20 k-points) and 30 s (bands at 52 k-points) on 16 vCPUs (Intel Xeon).", "Together these used 58 vCPU-minutes."]}}